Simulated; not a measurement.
{"step": "MoH(EtCp)* → Mo(EtCp)* + H*", "abbreviations": {"EtCp": "ethylcyclopentadienyl, C7H9"}, "face": "Mo(110)", "about": "Part of a network of reactions for the thermal atomic layer deposition of Mo on itself. The slab was cut from the crystal at rev-vdW-DF2's lattice (a = 3.149 Å), and is 6.7 Å thick, with its lowest 50% of atoms held. In rev-vdW-DF2's tests of this slab with Cl, CO and an adatom, a finer k-mesh than the energies' moved an energy of adsorption by up to 0.03 eV (1.5%), a wider cell (where the site was the same) by 0.02 eV (0.8%), and more held layers by 0.02 eV (0.9%), where the percentages are of those energies' mean size. ", "method": "Plane-wave PAW DFT in our DFT code. rev-vdW-DF2 made the structures and vibrations, from starts that learned potentials proposed, and r²SCAN+rVV10, optB88-vdW and RPBE are single points on those structures. optB88-vdW is close kin to rev-vdW-DF2, so their agreement shows little, and RPBE has no dispersion, so it binds large fragments too weakly. A star marks what is adsorbed. Each fragment is alone in its cell on a clean face, where a film that grows is crowded and rough. Energies are electronic, with no zero-point energy unless they say so. The slab is Mo64, with its lowest 32 atoms held, in a cell of 1.12 nm² by 25 Å, with a dipole correction. Its k-mesh is 2×2 shifted for structures and 3×3 for energies, which are extrapolated from a Gaussian smearing of 0.2 eV. Each energy had a search for lower electronic states. rev-vdW-DF2's also tested for a magnet, and the other methods have spin only where it found one. Wavenumbers are with the slab held still, so by the reduced mass the stretch of a bond to one of its atoms is too low, by up to about half where that atom is much the lighter. Reactants and products are each at their lowest found, and apart, from runs that aren't among those timed here. Atoms count as bonded within 1.22 times the sum of their covalent radii plus 0.1 Å, and hollows of different stacking aren't told apart.", "search": "The learned potential PET-MAD began 18 scans and 40 guesses with the bonds half made, and refined the lowest, which it also tried at 24 other places. Another learned potential climbed from 32 copies of the lowest tops. DFT tried 4 of the lowest paths, and a lower one may exist. Moves between sites and conformers are taken to be faster than the step. One calculator jumped between all these structures, which is the likely cause of any warning on its trajectory's energy.", "known_errors": ["Against 15 barriers of small molecules on Ru, Rh, Ir and NiAl, derived from measurements (three are those of functionals that match molecular beams, one of them RPBE), the mean absolute error was 0.41 eV (46% of the mean size) in rev-vdW-DF2, 0.50 (55%) in r²SCAN+rVV10, 0.35 (39%) in optB88-vdW and 0.16 (18%) in RPBE. On average rev-vdW-DF2 put the 7 from the gas 0.56 eV (77%) too low, the 5 splittings on the surface 0.29 eV (31%) too low and the 3 recombinations 0.28 eV (22%) too high. In rev-vdW-DF2, 29 differences between them of over 0.2 eV (0.87 on average) were 58% off, and 86% had the right sign. So rev-vdW-DF2 missed our pass mark (0.2 eV and 25%, with differences under 50% off and 85% right in sign). RPBE met it. Trends between faces are barely tested. No measured case had a halogen, a precursor or a large ligand, or was on Mo or a silicide.", "In all 26 whole reactions that were checked against tabulated enthalpies (of metal halides, carbonyls and RuO₄), all four methods put the way from the gaseous precursor to the film too far uphill, by a mean 1.6 to 1.9 eV a molecule (47% to 57% of the mean size). Their spread doesn't show this error, and how it's shared among the steps is unknown.", "A random 162 steps were searched again on PET-MAD alone, about three times as hard and from another seed. In rev-vdW-DF2 its top was over 0.1 eV lower (about 14% of a typical barrier) in 24, and that much higher in 11. Only 10 of the lower ones were converged saddles that lead to the products, and those were at most 0.5 eV lower.", "As a test of the program alone, VASP made r²SCAN+rVV10 single points on the same structures for 1099 steps of smaller fragments without spin. Its barriers differed from our DFT code's by a mean 0.004 eV (0.6% of their mean size), and by at most 0.03."], "outcome": "The top is a saddle that was converged on DFT's forces, with a negative curvature along its mode. DFT relaxations from its two sides gave the structures before and after it. Those could stop at 0.05 eV/Å, so either may be a shelf and no true minimum.", "top_above_the_reactants_eV": {"r²SCAN+rVV10": 0.55, "optB88-vdW": 0.34, "RPBE": -0.21}, "reaction_energy_eV": {"rev-vdW-DF2": 0.06, "r²SCAN+rVV10": 0.04, "optB88-vdW": 0.06, "RPBE": 0.07, "range": "0.03 eV, of values near zero (0.02 eV without RPBE)", "signs": "agree"}, "rates": {"about": "By transition-state theory, at kT/h over the highest in free energy of the top and the two sides, with no tunnelling, diffusion or count of equivalent paths. Where two fragments meet, a constant is per site, and is to be multiplied by both coverages. The adsorbate's atoms vibrate harmonically on a rigid slab, with imaginary modes and those under 50 cm⁻¹ raised to that, which understates the entropy of what is loosely bound.", "°C": [200, 300, 400], "forward": {"rev-vdW-DF2_zero_point_change_to_the_top_eV": 0.11, "rev-vdW-DF2_prefactor_over_the_top_at_300_°C_per_s": "1.0e+14", "log10_rate_constant_per_s": {"rev-vdW-DF2": [7.1, 8.4, 9.2], "r²SCAN+rVV10": [7.0, 8.2, 9.1], "optB88-vdW": [9.2, 10.1, 10.7], "RPBE": [12.5, 12.6, 12.8], "range": [5.5, 4.4, 3.7], "range_without_RPBE": [2.2, 1.9, 1.6]}}, "backward": {"rev-vdW-DF2_zero_point_change_to_the_top_eV": 0.11, "rev-vdW-DF2_prefactor_over_the_top_at_300_°C_per_s": "8.3e+13", "log10_rate_constant_per_s": {"rev-vdW-DF2": [7.6, 8.7, 9.5], "r²SCAN+rVV10": [7.3, 8.5, 9.3], "optB88-vdW": [9.7, 10.5, 11.0], "RPBE": [13.0, 13.1, 13.1], "range": [5.7, 4.6, 3.8], "range_without_RPBE": [2.4, 2.0, 1.7]}}}, "in_rev-vdW-DF2": {"apart": {"MoH(EtCp)*": "Mo to 4 Mo; C to 1 Mo (×2); C to 3 Mo (×2); C to 2 Mo; H to 1 Mo", "Mo(EtCp)*": "Mo to 4 Mo; H to 1 Mo; C to 1 Mo (×3); C to 3 Mo; C to 2 Mo", "H*": "H to 3 Mo"}, "along_the_path": {"before": {"eV_against_the_top_on_the_structures_mesh": -0.28, "parting_Mo1–H18_Å": 1.92, "bonded": "Mo to 4 Mo; H to 2 Mo"}, "top": {"eV_against_the_top_on_the_structures_mesh": 0.0, "parting_Mo1–H18_Å": 2.68, "bonded": "Mo to 4 Mo; H to 2 Mo"}, "after": {"eV_against_the_top_on_the_structures_mesh": -0.15, "parting_Mo1–H18_Å": 3.36, "bonded": "Mo to 4 Mo; H to 3 Mo"}}, "at_the_top": {"bonds_to_the_slab_Å": {"Mo1–Mo(s)": [2.47, 2.53, 2.8, 2.95], "H18–Mo(s)": [1.89, 1.98]}, "own_bonds_Å": {"C2–C6": 1.52, "Mo1–C9": 2.46, "C6–C9": 1.5, "Mo1–C10": 2.38, "C9–C10": 1.42, "Mo1–C12": 2.33, "C10–C12": 1.43, "Mo1–C14": 2.33, "C12–C14": 1.43, "Mo1–C16": 2.39, "C9–C16": 1.43, "C14–C16": 1.43}, "bader_charge_e": -0.35, "bader_charges_e": {"Mo1": 0.47, "C2": 0.02, "C6": 0.06, "C9": -0.09, "C10": -0.14, "C12": -0.15, "C14": -0.14, "C16": -0.14}, "work_function_eV": {"clean": 4.84, "with_it": 4.22}, "d_band_centre_of_the_bonded_atoms_when_clean_eV": -0.21, "largest_move_of_a_slab_atom_Å": 0.13, "wavenumbers_cm-1": "394i 30 39 54 73 98 122 154 172 222 259 311 320 348 415 573 574 616 743 766 781 818 825 853 893 907 971 1007 1028 1041 1047 1051 1183 1216 1231 1295 1300 1342 1353 1359 1381 1396 1435 1443 1465 2804 2903 2915 2980 3009 3115 3130 3139 3149", "structure_Å": "Mo1 0.00 0.00 1.90; C2 -1.58 3.45 3.78; H3 -1.97 3.11 4.75; H4 -1.75 4.53 3.70; H5 -2.16 2.95 2.98; C6 -0.09 3.14 3.63; H7 0.48 3.65 4.43; H8 0.30 3.56 2.68; C9 0.25 1.68 3.68; C10 -0.56 0.61 4.14; H11 -1.61 0.69 4.43; C12 0.20 -0.60 4.14; H13 -0.15 -1.58 4.44; C14 1.51 -0.29 3.66; H15 2.35 -0.97 3.56; C16 1.53 1.11 3.36; H17 2.40 1.68 3.02; H18 -2.21 -1.42 1.38; Mo(s) -0.94 -1.26 0.00; Mo(s) -1.77 1.45 0.05; Mo(s) 1.82 -1.14 0.11; Mo(s) 0.94 1.44 0.04; Mo(s) -3.65 -1.10 0.05"}}, "notes": ["In RPBE the top lies below the reactants or the products, so the barrier is only the rise to the higher of those."], "notes_on_the_results": {"doubts": ["MoH(EtCp)* has a ring that lies on the slab, and holds its Mo by only one carbon, so it's well on the way to splitting.", "Mo(EtCp)* has a ring that lies on the slab, and holds its Mo by only one carbon, so it's well on the way to splitting."]}, "run_times": ["a search for a fragment's poses with the learned potential PET-MAD (82 atoms): 1,158 s on 16 vCPUs (Intel Xeon).", "a search for a step's saddles with the learned potential PET-MAD (82 atoms): 1,341 s on 16 vCPUs (AMD EPYC).", "rev-vdW-DF2 search for a saddle and its ends in our DFT code, with the learned potential PET-MAD choosing the steps, 2 runs (82 atoms): 1,291 to 1,510 s each on 16 vCPUs (Intel Xeon).", "rev-vdW-DF2 relaxation of a slab in our DFT code (64 atoms): 29 s on 16 vCPUs (AMD EPYC).", "rev-vdW-DF2 single point on a slab in our DFT code, with a search for lower electronic states, 3 runs (64 to 82 atoms): 20 to 318 s each on 16 vCPUs (AMD EPYC).", "r²SCAN+rVV10 single point on a slab in our DFT code, with a search for lower electronic states, 2 runs (64 to 82 atoms): 166 to 475 s each on 16 vCPUs (AMD EPYC, Intel Xeon).", "optB88-vdW single point on a slab in our DFT code, with a search for lower electronic states, 2 runs (64 to 82 atoms): 41 to 186 s each on 16 vCPUs (AMD EPYC, Intel Xeon).", "RPBE single point on a slab in our DFT code, with a search for lower electronic states, 2 runs (64 to 82 atoms): 45 to 52 s each on 16 vCPUs (AMD EPYC).", "searches for saddles and their ends with a learned potential, and not DFT (82 atoms): 16 s on one shared H100.", "rev-vdW-DF2 force constants of an adsorbate by finite differences in our DFT code, 3 runs (82 atoms): 543 to 1,906 s each on 16 vCPUs (AMD EPYC, Intel Xeon)."]}